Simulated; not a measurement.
{"formula": "Ca2PtZn3", "space_group": "P6_3/mmc", "property": "optical response and colour of a metal", "method": {"name": "r²SCAN", "program": "dft", "known_error": "In our tests on 21 metals, its reflectance near 633 nm missed the measured one by 4 percentage points in the median, but by 19 to 28 in copper, TiN and AuAl₂, and in an earlier test by 38 in VN."}, "notes": ["The spectrum is that of independent particles, without local fields or spin–orbit coupling. The free electrons' damping isn't calculated, but taken as 0.1 eV. The transitions between bands are smeared by 0.1 eV, and their lifetimes, which would smooth peaks and dips, are left out.", "A reflectance is a flat surface's at normal incidence, and the colour is that of its mirror reflection in daylight. They and ε are means over polarisations. The film is free-standing and has that mean ε, and the sunlight is AM1.5G. The sphere is far smaller than the wavelength, and a value for a range is a mean over photon energy.", "The lowest plasmon is taken as the first energy at which ε₁ rises through zero with an ε₂ under 2, or under 5 if that zero is sharp. The strongest peak of energy loss can lie far higher. Over 8 eV ε₁ often grazes zero, so the plasmon can be many eV wide, and another zero could have counted. Its energy hasn't been tested against measurement."], "values": {"unscreened_plasma_energy_of_free_electrons_eV": 4.66, "least_unscreened_plasma_energy_over_polarisations_eV": 4.54, "polarisation_of_plasmon_and_onset": "none, as they are those of the mean ε", "lowest_plasmon_eV": 11.36, "interband_onset_eV": null, "reflectance_percent": {"450 nm": 56, "550 nm": 59, "633 nm": 59, "650 nm": 59}, "permittivity_at_633_nm": {"ε1": -6.0, "ε2": 17}, "interband_ε2": {"0.5 eV": 80, "0.75 eV": 64, "1 eV": 26, "1.25 eV": 17, "1.5 eV": 16, "2 eV": 16, "3 eV": 8.3, "5 eV": 5.4}, "plasmonic_quality_−ε1/ε2_at_633_nm": 0.36, "colour_CIELAB": {"L*": 82, "a*": -3, "b*": 3, "C*": 4}, "sunlight_absorbed_by_an_opaque_piece_percent": 34, "daylight_through_a_10_nm_film_percent": 29, "width_of_hyperbolic_range_eV": 0.0, "absorption_of_a_small_sphere_in_water_um2_per_um3": {"400 to 700 nm": 24, "700 to 1350 nm": 6.3}, "mean_interband_ε2_from_800_to_2500_nm": 38}, "structure": {"cell": {"a": 5.401, "c": 8.95}, "sites": [["Ca", "4f", "1/3", "2/3", 0.0544], ["Pt", "2a", 0, 0, 0], ["Zn", "6h", 0.8364, 0.6728, 0.25]], "relaxed_in": "r²SCAN", "starting_structure": "a guess, made by putting other elements into another crystal's structure, and relaxing or resizing it with learned potentials"}, "ground_state": {"method": "r²SCAN", "program": "dft", "energy_above_hull_meV_per_atom": 0, "magnetic_order": "none"}, "notes_on_the_results": {"notes": ["The free electrons' plasma energy is 4.66 eV (4.7 across c and 4.5 along c). The mean ε₁ first rises through zero at 4.49 eV, but with an ε₂ of 5.2 that is too damped to count as a plasmon. The lowest zero that is sharp, or has little loss, is the plasmon at 11.36 eV.", "Up to 8 eV, the mean ε₂ of the transitions between bands has a local peak of 5.9 at 5.6 eV. It is already over 1 at 0.3 eV, the lowest energy that is looked at, so no onset is given. A clear window, in which it stays under 1 just above the plasmon, is looked for only where the plasmon lies under 5 eV.", "At 633 nm, depending on the polarisation, it reflects 57% across c and 65% along c, a contrast of 8 points.", "Between 0.5 and 5 eV, a small sphere of it in water absorbs with its most prominent peak at 3.96 eV, where its cross-section for each volume is 82 μm² per μm³ and ε is −2.9 + 3.4i for the polarisation that absorbs most. The sphere's plasmon needs ε₁ near −3.5 and a small ε₂.", "From 4.45 eV to 5.01 eV, ε₁ is negative for one polarisation and positive for another, and that is the widest of several such stretches. But to count as hyperbolic it has to be larger in size than ε₂ in both, and no such range is 0.05 eV wide. Within that stretch it comes nearest at 4.79 eV, where ε is −0.84 + 5.8i across c and 0.77 + 5.4i along c."]}, "run_times": {"this_property": ["r²SCAN single point with independent-particle optics (12 atoms, 320 k-points, 174 bands, k·p interpolation between the k-points): 1.9 min on 4 vCPUs (AMD EPYC)."]}}